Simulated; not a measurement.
{"material": "amorphous SiO₂/largely crystalline HfO₂ with an oxide layer of 50% C and 50% Ca", "family": "dipole layers between amorphous silica and largely crystalline hafnia", "design": {"dopant": "C", "codopant": "Ca", "share": 50}, "added_cations_1e14_per_cm2": {"C": 3.63, "Ca": 3.63}, "method": "Learned potentials made this structure. NEP89 quenched the two films, and PET-MAD relaxed them, and then, with every mass set to 25 u, melted the middle of the stack at 5000 K, held it at 3200 K for 4.5 ps, cooled it to 1400 K in 9 ps and then to 100 K, and relaxed it. r²SCAN at 500 eV (PAW, Γ point, dipole correction) then relaxed it for up to 12 steps, towards 0.12 eV/Å. Atoms tagged 0 stayed where the potentials put them, and those tagged 2 moved as one body. The undoped stacks' and crystalline oxides' values were calculated beforehand in the DFT code, with the same PAW files. A threshold shift is the vacuum step of a blank, which is the same stack with a layer of HfO₂, less this stack's. In trials with C alone, no chain of bonds joined the silica to the hafnia in 12 of 16 cells. The shift of such a cell is that of two separate faces with the oxide between them, and not of a bonded gate stack. About half of the carbon was free CO₂.", "check_against_measurements": "This method missed its check: for six elements, differences between mean shifts were 0.32 V off, where 0.25 was allowed and predicting no change gives 0.44. That supports a large change's direction, and not its size. The other quantities are unchecked. No measured shift was compared for C. No measured shift was compared for Ca.", "limits": "There is no silicon channel, gate metal or fixed charge, and the layer was put at the interface by hand. The potentials have no explicit long-range electrostatics. PET-MAD's energies favour large dipoles more than r²SCAN's do, so it probably exaggerates differences between layers. The slab's free faces can set its gap. The melt's height is fixed by an assumed volume for each oxide, which the added thickness mostly repeats.", "note": "This is one small glass. Its step scatters from glass to glass by 0.6 to 1.2 V, depending on the layer, so only the mean of many is a prediction. A state's shares are as the DFT code divides it among the atoms, and another division would give other shares.", "zero_of_the_shifts": "The blank only adds HfO₂ to HfO₂, which should shift nothing, yet its vacuum step lies 0.26 ± 0.05 V from that of the stack with no layer, for an unknown cause. So the zero of these shifts is unsure by about that much, and those from the blank were mostly more negative than the measured ones.", "threshold_shift_of_all_cells_V": {"mean": -0.777, "standard_error": 0.092, "cells": 124, "mean_from_the_stack_with_no_layer": -0.517}, "r2SCAN": {"vacuum_step_hafnia_less_silica_eV": -0.11, "slab_gap_eV": 4.069, "highest_filled_state_shares": {"O": 0.95, "Si": 0.0, "Hf": 0.04, "C": 0.0, "Ca": 0.0}, "lowest_empty_state_shares": {"O": 0.64, "Si": 0.13, "Hf": 0.12, "C": 0.04, "Ca": 0.07}, "threshold_shift_V": -1.586, "largest_force_left_eV_per_angstrom": 0.441, "dopants": {"C": {"effective_coordination_number": 2.48, "oxygen_bond_angstrom": 1.225, "share_of_its_oxygens_on_Si": 0.0, "share_of_its_oxygens_on_Hf": 0.4}, "Ca": {"effective_coordination_number": 4.54, "oxygen_bond_angstrom": 2.368, "share_of_its_oxygens_on_Si": 0.18, "share_of_its_oxygens_on_Hf": 0.71}}, "Si_O_Si_bridges": 48, "oxygens_on_one_Si": 1, "O_O_bonds": 0}, "structure_from_the_learned_potentials": {"cell_angstrom": [10.5, 10.5, 30.0], "elements": "O O O O O Si Si O O O O O O O Si O O Si O O O Si Si Si Si O O Si O O O Si O Si O O O O O O O Si O O O Si O Si O O Si Si O O Si O Si O O Si Si O O O Si O Si O O Si O Si O O O O Hf Hf O Hf Hf O O O O O O O O Hf O O Hf Hf O Hf O Hf Hf O O O Hf O Hf Hf O Hf O Hf O O O O Hf O Hf Hf O Hf O Hf O Hf O O O O O O O O O O O O O O O Hf Hf Hf O O C C O O O O Ca O O C O Ca C O Ca Ca O O O O", "tags": "00010000110000011110000101110100111110010010011010111110110100111001111021121221221111122221212221111121122211212212122211121112221211222121211211111111111111111111", "positions_angstrom": [[8.595, 2.858, 5.47], [7.49, 2.323, 7.78], [4.572, 2.184, 8.064], [4.39, 6.453, 12.32], [8.938, 7.068, 8.721], [7.246, 3.088, 6.371], [4.482, 1.883, 6.475], [7.182, 4.684, 6.653], [7.808, 3.021, 11.98], [4.762, 0.159, 9.706], [0.291, 10.341, 8.134], [3.583, 8.041, 6.018], [9.866, 8.601, 6.428], [5.073, 6.066, 6.582], [10.054, 2.414, 6.072], [9.994, 4.596, 11.829], [1.918, 5.536, 12.304], [4.72, 1.791, 9.663], [3.701, 2.221, 10.87], [5.875, 2.416, 5.791], [7.478, 7.368, 6.619], [3.532, 6.531, 6.622], [8.811, 2.454, 8.702], [4.504, 8.036, 12.036], [6.568, 6.095, 7.156], [8.812, 3.743, 9.636], [2.317, 9.912, 10.558], [3.883, 2.205, 12.648], [2.935, 6.519, 8.142], [3.437, 4.996, 10.226], [10.207, 0.818, 5.734], [3.209, 9.513, 6.605], [3.956, 3.95, 12.712], [10.084, 8.753, 11.921], [0.76, 9.603, 12.733], [2.595, 0.945, 12.757], [9.024, 1.152, 9.629], [2.65, 5.409, 5.808], [6.499, 6.269, 8.777], [6.206, 2.239, 10.161], [4.184, 0.282, 6.23], [2.167, 3.931, 6.349], [0.97, 5.683, 9.854], [8.343, 9.506, 8.247], [10.048, 2.59, 7.682], [7.675, 6.793, 9.767], [5.486, 1.745, 12.67], [9.527, 10.202, 9.144], [7.841, 5.677, 10.934], [0.786, 3.398, 5.646], [3.451, 5.206, 11.838], [2.272, 9.99, 12.159], [9.955, 9.383, 10.454], [4.304, 8.231, 10.432], [0.568, 5.746, 11.43], [2.064, 4.099, 7.983], [3.643, 9.517, 9.691], [3.295, 8.867, 12.769], [1.741, 9.798, 6.01], [8.559, 4.221, 11.146], [8.673, 8.107, 7.452], [3.147, 9.31, 8.208], [10.498, 7.211, 11.794], [5.911, 8.65, 12.588], [7.263, 9.154, 11.827], [3.262, 2.797, 5.944], [2.335, 5.307, 9.054], [7.323, 8.206, 10.501], [7.296, 0.264, 11.618], [6.728, 1.808, 11.637], [8.645, 8.851, 12.675], [0.245, 10.005, 6.544], [3.987, 2.742, 24.464], [4.933, 2.689, 20.788], [10.438, 6.192, 20.829], [1.546, 2.741, 24.524], [1.077, 0.841, 20.362], [2.695, 4.49, 24.099], [9.195, 7.99, 22.51], [9.76, 2.372, 17.624], [0.107, 6.24, 23.0], [9.236, 9.746, 24.46], [2.602, 1.457, 19.112], [2.693, 4.519, 16.287], [8.025, 3.841, 16.948], [9.772, 10.197, 16.091], [0.968, 1.993, 16.628], [9.235, 2.745, 24.462], [6.794, 2.743, 24.517], [2.694, 0.99, 24.098], [6.475, 0.993, 22.699], [1.176, 7.627, 19.079], [7.941, 4.492, 24.091], [2.335, 3.052, 17.677], [1.546, 9.739, 24.523], [0.108, 2.742, 22.994], [9.198, 0.999, 22.506], [6.147, 2.392, 17.945], [4.308, 3.835, 15.425], [5.529, 9.806, 20.888], [8.866, 2.377, 15.548], [2.62, 10.068, 20.826], [2.694, 7.989, 24.1], [3.679, 2.274, 14.345], [9.555, 7.595, 19.515], [5.357, 6.243, 22.99], [6.471, 4.493, 22.7], [7.942, 7.992, 24.092], [4.286, 2.667, 17.063], [4.228, 0.814, 20.287], [3.947, 0.993, 22.512], [0.009, 9.655, 20.872], [6.795, 6.243, 24.516], [3.988, 9.745, 24.47], [5.81, 8.063, 19.8], [3.946, 7.996, 22.513], [4.549, 4.739, 20.192], [7.944, 0.993, 24.09], [1.223, 0.992, 22.708], [0.11, 9.74, 22.993], [5.59, 6.363, 20.888], [1.134, 4.643, 20.337], [1.176, 9.125, 16.502], [5.357, 2.742, 22.991], [4.703, 5.926, 18.506], [6.244, 7.862, 17.82], [0.633, 2.765, 20.953], [1.221, 4.493, 22.713], [1.548, 6.24, 24.53], [3.99, 6.243, 24.466], [7.881, 8.842, 19.694], [6.796, 9.743, 24.518], [5.711, 5.164, 15.959], [2.549, 7.079, 15.118], [9.192, 4.498, 22.507], [3.944, 4.496, 22.51], [9.236, 6.242, 24.471], [10.188, 1.008, 18.98], [1.223, 7.987, 22.711], [2.331, 8.018, 20.639], [5.356, 9.743, 22.994], [6.56, 5.794, 17.682], [7.911, 1.425, 18.121], [6.473, 7.994, 22.701], [7.834, 2.94, 15.995], [7.736, 6.26, 14.702], [7.945, 6.807, 15.714], [6.228, 4.086, 18.964], [2.832, 4.083, 19.318], [8.355, 6.307, 18.69], [8.232, 0.369, 20.478], [9.743, 8.59, 17.591], [5.428, 0.736, 18.689], [1.437, 6.822, 14.878], [0.41, 3.84, 18.479], [1.29, 0.553, 15.004], [10.438, 9.299, 16.74], [6.628, 2.533, 15.784], [2.983, 7.13, 17.65], [7.689, 9.62, 17.429], [0.331, 6.584, 14.662], [7.559, 5.736, 13.696], [3.857, 8.305, 19.379], [2.693, 6.003, 20.78]]}, "structure_after_r2SCAN": {"cell_angstrom": [10.5, 10.5, 30.0], "elements": "O O O O O Si Si O O O O O O O Si O O Si O O O Si Si Si Si O O Si O O O Si O Si O O O O O O O Si O O O Si O Si O O Si Si O O Si O Si O O Si Si O O O Si O Si O O Si O Si O O O O Hf Hf O Hf Hf O O O O O O O O Hf O O Hf Hf O Hf O Hf Hf O O O Hf O Hf Hf O Hf O Hf O O O O Hf O Hf Hf O Hf O Hf O Hf O O O O O O O O O O O O O O O Hf Hf Hf O O C C O O O O Ca O O C O Ca C O Ca Ca O O O O", "tags": "00010000110000011110000101110100111110010010011010111110110100111001111021121221221111122221212221111121122211212212122211121112221211222121211211111111111111111111", "positions_angstrom": [[8.595, 2.858, 5.47], [7.49, 2.323, 7.78], [4.572, 2.184, 8.064], [4.425, 6.484, 12.291], [8.938, 7.068, 8.721], [7.246, 3.088, 6.371], [4.482, 1.883, 6.475], [7.182, 4.684, 6.653], [7.807, 3.024, 11.966], [4.732, 0.184, 9.735], [0.291, 10.341, 8.134], [3.583, 8.041, 6.018], [9.866, 8.601, 6.428], [5.073, 6.066, 6.582], [10.054, 2.414, 6.072], [10.021, 4.574, 11.81], [1.969, 5.472, 12.279], [4.724, 1.81, 9.658], [3.703, 2.308, 10.83], [5.875, 2.416, 5.791], [7.478, 7.368, 6.619], [3.532, 6.531, 6.622], [8.811, 2.454, 8.702], [4.555, 8.06, 12.014], [6.568, 6.095, 7.156], [8.811, 3.745, 9.631], [2.298, 9.819, 10.513], [3.879, 2.22, 12.585], [2.935, 6.519, 8.142], [3.466, 5.018, 10.196], [10.207, 0.818, 5.734], [3.209, 9.513, 6.605], [4.148, 4.008, 12.654], [10.116, 8.736, 11.908], [0.788, 9.592, 12.688], [2.646, 0.92, 12.606], [9.03, 1.152, 9.626], [2.65, 5.409, 5.808], [6.499, 6.269, 8.777], [6.218, 2.223, 10.154], [4.184, 0.282, 6.23], [2.167, 3.931, 6.349], [0.977, 5.677, 9.851], [8.343, 9.506, 8.247], [10.048, 2.59, 7.682], [7.678, 6.795, 9.765], [5.468, 1.714, 12.638], [9.527, 10.202, 9.144], [7.865, 5.681, 10.925], [0.786, 3.398, 5.646], [3.519, 5.227, 11.804], [2.291, 9.95, 12.109], [9.948, 9.364, 10.44], [4.373, 8.243, 10.405], [0.604, 5.721, 11.436], [2.064, 4.099, 7.983], [3.657, 9.505, 9.683], [3.346, 8.88, 12.728], [1.741, 9.798, 6.01], [8.571, 4.222, 11.148], [8.673, 8.107, 7.452], [3.147, 9.31, 8.208], [10.56, 7.198, 11.795], [5.954, 8.662, 12.587], [7.301, 9.158, 11.821], [3.262, 2.797, 5.944], [2.335, 5.307, 9.054], [7.332, 8.209, 10.493], [7.329, 0.267, 11.622], [6.736, 1.802, 11.638], [8.676, 8.822, 12.659], [0.245, 10.005, 6.544], [4.024, 3.035, 24.037], [4.966, 2.951, 20.334], [10.481, 6.518, 20.412], [1.583, 3.034, 24.098], [1.098, 1.135, 19.933], [2.732, 4.783, 23.672], [9.232, 8.283, 22.084], [9.773, 2.704, 17.2], [0.144, 6.533, 22.574], [9.273, 10.038, 24.034], [2.612, 1.731, 18.673], [2.764, 4.798, 15.858], [8.032, 4.204, 16.522], [9.776, 10.562, 15.726], [0.974, 2.344, 16.241], [9.272, 3.038, 24.036], [6.831, 3.035, 24.091], [2.731, 1.283, 23.671], [6.512, 1.286, 22.273], [1.231, 7.924, 18.654], [7.978, 4.785, 23.665], [2.363, 3.372, 17.287], [1.583, 10.032, 24.096], [0.146, 3.035, 22.568], [9.235, 1.292, 22.08], [6.16, 2.672, 17.593], [4.388, 4.104, 15.052], [5.566, 10.125, 20.486], [8.83, 2.736, 15.102], [2.641, 10.357, 20.398], [2.732, 8.282, 23.674], [3.504, 2.367, 14.204], [9.605, 7.927, 19.114], [5.394, 6.536, 22.564], [6.508, 4.786, 22.274], [7.979, 8.284, 23.666], [4.322, 2.982, 16.722], [4.243, 1.086, 19.858], [3.984, 1.286, 22.086], [0.03, 9.938, 20.421], [6.832, 6.536, 24.089], [4.025, 10.038, 24.043], [5.889, 8.378, 19.475], [3.983, 8.289, 22.087], [4.567, 5.013, 19.784], [7.981, 1.286, 23.663], [1.26, 1.284, 22.282], [0.147, 10.033, 22.567], [5.633, 6.633, 20.46], [1.141, 4.938, 19.925], [1.178, 9.476, 16.119], [5.394, 3.035, 22.565], [4.669, 6.104, 18.069], [6.209, 8.126, 17.484], [0.65, 3.052, 20.529], [1.258, 4.786, 22.286], [1.585, 6.533, 24.104], [4.028, 6.536, 24.04], [7.916, 9.177, 19.284], [6.833, 10.036, 24.092], [5.725, 5.49, 15.573], [2.445, 7.307, 14.835], [9.229, 4.791, 22.081], [3.981, 4.789, 22.084], [9.273, 6.534, 24.045], [10.184, 1.367, 18.584], [1.26, 8.28, 22.285], [2.36, 8.299, 20.243], [5.394, 10.036, 22.568], [6.567, 6.076, 17.324], [7.927, 1.723, 17.648], [6.51, 8.286, 22.275], [7.818, 3.302, 15.58], [7.92, 6.461, 14.499], [7.905, 7.268, 15.35], [6.303, 4.377, 18.593], [2.834, 4.314, 18.972], [8.38, 6.65, 18.289], [8.284, 0.715, 20.041], [9.752, 8.935, 17.202], [5.454, 0.981, 18.262], [1.355, 6.902, 14.742], [0.415, 4.173, 18.069], [1.424, 0.89, 14.721], [10.442, 9.655, 16.354], [6.596, 2.892, 15.404], [3.087, 7.46, 17.284], [7.654, 9.889, 17.027], [0.262, 6.532, 14.659], [7.982, 5.682, 13.651], [3.93, 8.555, 19.035], [2.722, 6.29, 20.354]]}, "run_times": ["melt and quench of 2 cells with the learned potential PET-MAD, 64 runs (164 atoms): 2,156 to 4,932 s each on 4 vCPUs (AMD EPYC, Intel Xeon).", "r²SCAN relaxation, 125 runs (164 atoms): 141 to 1,114 s each on 16 vCPUs (AMD EPYC, Intel Xeon).", "HSE06 single point, 4 runs (164 atoms): 451 to 696 s each on 16 vCPUs (AMD EPYC)."]}